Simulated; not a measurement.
{"formula": "Na2MgSiO4", "space_group": "Pc", "property": "electric field gradients and quadrupole couplings", "method": {"name": "r²SCAN", "program": "dft", "known_error": "In our tests on 74 crystals, 83 quadrupole couplings of various elements lay typically 10% from the measured ones, and within 25% four times in five, though small ones can be far off."}, "notes": ["The gradients are for atoms at rest. Vzz is the tensor's principal value of largest size. A coupling is the size of eQVzz/h, for the isotope's tabulated quadrupole moment Q (Stone, IAEA, INDC(NDS)-0833, 2021). A site's number counts its element's sites in the structure's order.", "The remaining notes are on the crystal's structure and ground state.", "The gap in r²SCAN is typically 20 to 30% too narrow, by our tests."], "caution": "Some of these results are doubtful; see the notes after them.", "structure": {"cell": {"a": 5.246, "b": 5.491, "c": 8.725, "beta": 126.8}, "sites": [["Na", "2a", 0, 0.1702, 0], ["Na", "2a", 0.2516, 0.3161, 0.7553], ["Mg", "2a", 0.735, 0.3147, 0.2494], ["Si", "2a", 0.483, 0.1864, 0.502], ["O", "2a", 0.1458, 0.2122, 0.4729], ["O", "2a", 0.4328, 0.2893, 0.3095], ["O", "2a", 0.5873, 0.1016, 0.0321], ["O", "2a", 0.7544, 0.3436, 0.6928]], "relaxed_in": "r²SCAN", "starting_structure": "a measured one from the Crystallography Open Database"}, "values": {"sites": {"Na1": {"Vzz_1e21_V_per_m2": -0.77, "asymmetry": 0.99, "isotope": "23Na", "quadrupole_coupling_size_MHz": 1.95, "highest_NQR_line_MHz": 1.12}, "Na2": {"Vzz_1e21_V_per_m2": -0.71, "asymmetry": 0.14, "Vzz_axis": "at 30° to its shortest bond (to O)", "isotope": "23Na", "quadrupole_coupling_size_MHz": 1.78, "highest_NQR_line_MHz": 0.892}, "Mg": {"Vzz_1e21_V_per_m2": 0.33, "asymmetry": 0.33, "isotope": "25Mg", "quadrupole_coupling_size_MHz": 1.58, "highest_NQR_line_MHz": 0.464}, "Si": {"Vzz_1e21_V_per_m2": -0.184, "asymmetry": 0.93}, "O1": {"Vzz_1e21_V_per_m2": 4.56, "asymmetry": 0.16, "isotope": "17O", "quadrupole_coupling_size_MHz": 2.83, "highest_NQR_line_MHz": 0.844}, "O2": {"Vzz_1e21_V_per_m2": 4.73, "asymmetry": 0.18, "isotope": "17O", "quadrupole_coupling_size_MHz": 2.92, "highest_NQR_line_MHz": 0.871}, "O3": {"Vzz_1e21_V_per_m2": 4.77, "asymmetry": 0.16, "isotope": "17O", "quadrupole_coupling_size_MHz": 2.95, "highest_NQR_line_MHz": 0.881}, "O4": {"Vzz_1e21_V_per_m2": 4.66, "asymmetry": 0.14, "isotope": "17O", "quadrupole_coupling_size_MHz": 2.88, "highest_NQR_line_MHz": 0.861}}}, "ground_state": {"method": "r²SCAN", "program": "dft", "energy_above_hull_meV_per_atom": 0, "magnetic_order": "none"}, "notes_on_the_results": {"notes": ["Where the asymmetry is near 1, Vzz's sign and axis say little."]}, "run_times": {"this_property": ["r²SCAN single point with electric field gradients (16 atoms, 200 k-points): 9 s on 16 vCPUs (AMD EPYC)."]}}